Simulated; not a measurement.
{"formula": "Sr8SnBi5", "space_group": "I-4", "property": "Mössbauer parameters", "of": {"nucleus": "119Sn"}, "method": {"name": "r²SCAN+rVV10", "program": "dft", "known_error": "These runs use the DFT code's usual PAW data, as the ground state did."}, "notes": ["The parameters are for atoms at rest. Velocities are for the γ ray of 23.87 keV. The splitting has the sign of eQVzz, for the excited level's tabulated quadrupole moment Q of −132 mb (Stone, IAEA, INDC(NDS)-0833, 2021).", "The hyperfine field rests on the calculated magnetic order, leaves out its orbital and dipolar parts, and isn't given as a value. At Sb in Pd₂MnSb it was 15% too large (Phys. Rev. C 13, OSTI 7362589).", "The isomer shift is against CaSnO₃ or SnO₂, from the density at the nucleus by a straight line that is fitted to the measured shifts of 27 sites. How well it ranks similar crystals hasn't been tested.", "Spin–orbit coupling is left out, which can move the gradients at and beside Sn and Bi. In our tests it moved some heavy elements' by next to nothing, and Bi's in Bi₂Se₃ by over half.", "The gradients are those of the magnetic state, whose order, uneven filling of the orbitals or slight distortion can give a site a gradient or an asymmetry that the structure's symmetry forbids.", "The remaining notes are on the crystal's structure and ground state.", "r²SCAN+rVV10 can give a metal moments that are too large, or that the real one lacks, and can choose the wrong order."], "caution": "Some of these results are doubtful; see the notes after them.", "structure": {"cell": {"a": 10.144, "c": 10.069}, "sites": [["Sr", "8g", 0.074, 0.3308, 0.9499], ["Sr", "8g", 0.0739, 0.1823, 0.31], ["Sn", "2a", 0, 0, 0], ["Bi", "2c", 0, 0.5, 0.25], ["Bi", "8g", 0.1313, 0.2511, 0.631]], "relaxed_in": "r²SCAN+rVV10", "starting_structure": "a calculated one from the Alexandria database"}, "values": {"sites": {"Sn": {"isomer_shift_mm_per_s": 2.38, "quadrupole_splitting_mm_per_s": -0.05, "contact_hyperfine_field_T": null}}}, "ground_state": {"method": "r²SCAN+rVV10", "program": "dft", "energy_above_hull_meV_per_atom": 58, "magnetic_order": "antiferromagnetic"}, "notes_on_the_results": {"notes": ["At Sn, a coarser mesh of k-points changes the quadrupole splitting by 0.02 mm/s.", "So its gradient, in 10²¹ V/m², isn't given as a value: Vzz = +0.64 along c and η = 0.", "At Sn the calculation gives a contact hyperfine field of size 40.7 T.", "By Löwdin's projections in the DFT code, Sn's valence shell holds 1.48 s and 2.86 p electrons, of which the p orbital along the axis of Vzz holds 0.96 electrons, and the two across it 0.95 each on average. These counts move charge from anions to cations, so they compare only between sites with like neighbours, and to about 0.03 electron. In our tests an imbalance of under 0.2 electron followed the gradient poorly. In a few test crystals an s electron was worth about +3.6 mm/s of shift, and a p electron −0.4.", "The remaining notes are on the crystal's structure and ground state.", "The ground state's bands, in r²SCAN+rVV10, touch or overlap only slightly, and that functional can close a real gap.", "Spin–orbit coupling takes the ground state's density of states at the Fermi level from 0.12 to 0.51 per eV per atom. So large a change may come from a sharp peak, and is then unreliable.", "Spin–orbit coupling takes the ground state's largest spin moment from 0.73 to 0.49 μB."]}, "run_times": {"this_property": ["r²SCAN+rVV10 single point with electric field gradients (28 atoms, 96 k-points, spin-polarised): 90 s on 16 vCPUs (Intel Xeon).", "r²SCAN+rVV10 single point with electric field gradients on a coarser k-mesh as a check (28 atoms, 54 k-points, spin-polarised): 62 s on 16 vCPUs (Intel Xeon).", "r²SCAN+rVV10 single point (28 atoms, 96 k-points, spin-polarised): 2.9 min on 16 vCPUs (AMD EPYC).", "Together these used 87 vCPU-minutes."]}}